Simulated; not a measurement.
{"formula": "Sr2Rh", "space_group": "Fm-3m", "property": "surface energy and work function", "of": {"face": "(1 1 0)", "termination": "Sr2Rh, with Sr2Rh at 2.58 Å beneath it as cut"}, "method": {"name": "r²SCAN on a slab", "program": "dft", "known_error": "In our r²SCAN tests, work functions were 0.2 eV too low on average and up to 0.7 (37 faces of 16 crystals), and five elements' mean surface energies within 21% of measurement; compounds' are untested."}, "notes": ["The surface stress is rough: in our test on one face of a metal, it went from 0.8 to 1.9 N/m with the mesh and the thickness.", "The cut breaks 10.7 Sr–Rh (3.16 Å) and 10.7 Sr–Sr (3.64 Å) bonds per nm², for the two new faces together.", "The slab is bare and stoichiometric. A learned potential (PET-OMat) chose its cut and starting positions, from which r²SCAN relaxed it. A reconstruction may have been missed, and no other thickness was tried.", "The remaining notes are on the crystal's structure and ground state.", "A real form can lie above another if it is made at high pressure or temperature. DFT can also misrank two forms, as r²SCAN puts rutile above anatase, and hcp Co above bcc."], "structure": {"cell": {"a": 7.287}, "sites": [["Sr", "8c", 0.25, 0.25, 0.25], ["Rh", "4a", 0, 0, 0]], "relaxed_in": "r²SCAN", "starting_structure": "a calculated one from the Materials Project", "slab": {"atoms": 18, "thickness_A": 15.5, "surface_cell": {"a": 5.15, "b": 7.29, "gamma": 90.0}}}, "values": {"surface_energy_J_per_m2": 0.62, "work_function_eV": 2.79, "tensile_surface_stress_averaged_over_directions_N_per_m": 0.6, "outer_atoms_move_out_from_slab_middle_A": {"Sr": 0.03, "Rh": -0.26}}, "ground_state": {"method": "r²SCAN", "program": "dft", "energy_above_hull_meV_per_atom": 94, "magnetic_order": "none"}, "notes_on_the_results": {"notes": ["Another cut of this face gives 0.55 J/m².", "The remaining notes are on the crystal's structure and ground state.", "Another structure of this formula, one from Alexandria in space group Pnma, lies 29 meV per atom below the crystal."]}, "run_times": {"this_property": ["The learned potential PET-OMat, first guess at the structure, which DFT may not use (3 atoms): 8 s on 4 vCPUs (AMD EPYC).", "The learned potential PET-OMat, screening and relaxations of candidate slabs, 3 runs (at most 112 atoms): from 35 s (1 face) to 4.8 min (8 faces) on 16 vCPUs, summing to 6.1 min.", "r²SCAN relaxation in a fixed cell (12 atoms, 49 k-points, cell with vacuum, 4 steps): 15 s on 4 vCPUs (Intel Xeon 6975P-C).", "r²SCAN relaxation in a fixed cell, 4 runs (cell with vacuum): from 23 s (24 atoms, 25 k-points, 4 steps) to 58 s (36 atoms, 21 k-points, 5 steps) on 16 vCPUs (Intel Xeon), summing to 2.1 min.", "r²SCAN single point, 6 runs: from 21 s (3 atoms, 1,936 k-points) to 4.4 min (6 atoms, 1,144 k-points) on 4 vCPUs (Intel Xeon), summing to 8.0 min.", "r²SCAN single point, 4 runs (cell with vacuum): from 17 s (12 atoms, 121 k-points) to 74 s (36 atoms, 44 k-points) on 16 vCPUs (Intel Xeon), summing to 2.3 min.", "Together these used 3.4 vCPU-hours.", "These runs were for 5 cuts of its faces together."]}}